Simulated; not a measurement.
{"material": "amorphous SiO₂/largely crystalline HfO₂ with an oxide layer of 50% La and 50% Nb, at 10.9×10¹⁴ cations/cm²", "family": "thinner and thicker dipole layers between amorphous silica and largely crystalline hafnia", "design": {"dopant": "La", "codopant": "Nb", "share": 50, "cations": 12}, "added_cations_1e14_per_cm2": {"La": 5.44, "Nb": 5.44}, "method": "Learned potentials made this structure. NEP89 quenched the two films, and PET-MAD relaxed them, and then, with every mass set to 25 u, melted the middle of the stack at 5000 K, held it at 3200 K for 4.5 ps, cooled it to 1400 K in 9 ps and then to 100 K, and relaxed it. r²SCAN at 500 eV (PAW, Γ point, dipole correction) then relaxed it for up to 12 steps, towards 0.12 eV/Å. Atoms tagged 0 stayed where the potentials put them, and those tagged 2 moved as one body. The undoped stacks' and crystalline oxides' values were calculated beforehand in the DFT code, with the same PAW files. A threshold shift is the vacuum step of a blank, which is the same stack with a layer of HfO₂, less this stack's. The blank's layer has as many cations as this one. What HSE06 adds to the blank is taken from a blank with eight. No cell was tested for whether bonds still join the silica to the hafnia.", "check_against_measurements": "At this dose the method failed its check. With La, Al and Y, mean shifts from the blank were 0.37 V off, where predicting no shift gives 0.29, though the three came out in the measured order. From the stack with no layer, which wasn't the check's zero, they were 0.20 V off. The measured values were interpolated or scaled from other doses, and the other elements and quantities are unchecked at this one. Measured with La alone, in other stacks: −55 mV for each 10¹⁴/cm² (Suarez-Segovia et al., IEEE Electron Device Letters), and −0.35 V from a cap of unknown dose (Sato et al., VLSI Symposium 2008). No measured shift was compared for Nb.", "limits": "There is no silicon channel, gate metal or fixed charge, and the layer was put at the interface by hand. The potentials have no explicit long-range electrostatics. PET-MAD's energies favour large dipoles more than r²SCAN's do, so it probably exaggerates differences between layers. The slab's free faces can set its gap. The melt's height is fixed by an assumed volume for each oxide, which the added thickness mostly repeats.", "note": "This is one small glass. Its step scatters from glass to glass by 0.6 to 1.2 V, depending on the layer, so only the mean of many is a prediction. A state's shares are as the DFT code divides it among the atoms, and another division would give other shares.", "zero_of_the_shifts": "The blank only adds HfO₂ to HfO₂, which should shift nothing, yet its vacuum step lies 0.41 ± 0.05 V from that of the stack with no layer, for an unknown cause. So the zero of these shifts is unsure by about that much, and those from the blank were mostly more negative than the measured ones.", "threshold_shift_of_all_cells_V": {"mean": -0.447, "standard_error": 0.075, "cells": 128, "mean_from_the_stack_with_no_layer": -0.037}, "r2SCAN": {"vacuum_step_hafnia_less_silica_eV": -0.638, "slab_gap_eV": 2.576, "highest_filled_state_shares": {"O": 0.96, "Si": 0.0, "Hf": 0.04, "La": 0.0, "Nb": 0.0}, "lowest_empty_state_shares": {"O": 0.31, "Si": 0.0, "Hf": 0.05, "La": 0.0, "Nb": 0.64}, "threshold_shift_V": -1.117, "largest_force_left_eV_per_angstrom": 0.185, "dopants": {"La": {"effective_coordination_number": 5.08, "oxygen_bond_angstrom": 2.421, "share_of_its_oxygens_on_Si": 0.25, "share_of_its_oxygens_on_Hf": 0.61}, "Nb": {"effective_coordination_number": 5.19, "oxygen_bond_angstrom": 1.95, "share_of_its_oxygens_on_Si": 0.18, "share_of_its_oxygens_on_Hf": 0.61}}, "Si_O_Si_bridges": 43, "oxygens_on_one_Si": 10, "O_O_bonds": 0}, "structure_from_the_learned_potentials": {"cell_angstrom": [10.5, 10.5, 31.0], "elements": "O Si O Si O O O O O O Si O Si O O O O Si O Si O O O Si O O Si O O O O Si Si Si O O Si O Si O O O O O O O Si Si Si O Si O Si Si O Si O O O O Si O Si Si O O O O O O Si O O Hf O O Hf Hf Hf Hf O Hf O O Hf O Hf Hf Hf Hf O Hf O O O Hf O O Hf Hf O O O O O O O O O O O Hf Hf O O O O O Hf O Hf Hf O Hf Hf O O O Hf O O O O O O O Hf O O O O O O O O La O Nb O O O O O La O O Nb O Nb O O O O Nb La La O O O Nb Nb O O O O O O La O La", "tags": "011100111010010010100100011001100000111000110001110100000111101111111011211212222112122221111221122112222122121211212221211211122221121111121211111111111111111111111111111111111111", "positions_angstrom": [[3.092, 1.121, 7.528], [0.566, 9.497, 10.358], [5.374, 5.851, 9.697], [6.458, 8.972, 11.038], [2.183, 6.984, 5.737], [3.866, 6.94, 7.777], [1.834, 2.15, 9.623], [10.066, 0.18, 10.8], [3.17, 1.04, 11.596], [9.058, 6.115, 8.446], [4.508, 0.363, 12.16], [5.565, 9.463, 7.37], [1.804, 0.98, 8.494], [0.038, 5.854, 10.42], [3.583, 2.873, 5.714], [0.832, 9.074, 6.375], [9.218, 3.511, 10.348], [8.568, 6.41, 6.936], [1.709, 10.069, 9.364], [7.041, 9.083, 7.931], [3.903, 4.361, 8.011], [10.436, 5.014, 14.858], [1.005, 6.893, 8.049], [4.42, 4.039, 6.497], [9.868, 6.897, 6.046], [6.239, 7.778, 12.125], [8.619, 0.617, 11.351], [9.535, 0.22, 5.367], [8.294, 2.97, 7.997], [0.962, 2.336, 12.203], [5.134, 9.888, 11.006], [8.001, 0.454, 5.9], [0.483, 0.132, 6.102], [3.167, 1.306, 5.923], [6.786, 10.088, 5.162], [8.024, 4.979, 6.313], [2.816, 5.281, 11.618], [7.89, 5.778, 10.642], [9.277, 4.996, 10.964], [7.524, 7.674, 7.178], [7.779, 2.079, 5.721], [0.487, 0.898, 7.549], [6.954, 8.751, 9.511], [9.441, 4.872, 12.562], [7.997, 10.326, 7.429], [5.934, 3.531, 6.703], [3.774, 6.914, 6.133], [7.99, 2.809, 9.561], [2.224, 2.315, 11.223], [10.136, 8.355, 9.65], [7.532, 3.424, 6.645], [6.172, 4.837, 12.196], [3.947, 5.738, 8.884], [5.308, 9.598, 5.773], [4.627, 8.132, 5.421], [0.841, 7.464, 6.524], [4.285, 0.281, 5.355], [7.852, 1.299, 10.092], [7.747, 9.76, 11.748], [1.195, 8.848, 11.715], [0.672, 8.661, 13.248], [4.343, 5.45, 5.669], [10.338, 6.83, 9.154], [6.44, 5.051, 10.594], [6.609, 3.568, 9.956], [1.526, 5.47, 12.6], [3.094, 3.689, 11.43], [2.812, 5.838, 10.055], [10.176, 9.853, 13.699], [1.712, 0.873, 5.29], [0.13, 5.644, 13.402], [8.648, 1.517, 12.68], [3.759, 3.147, 23.831], [8.002, 8.626, 20.503], [5.662, 9.035, 15.564], [8.959, 8.393, 25.786], [8.468, 5.105, 20.377], [10.256, 3.142, 25.414], [2.345, 8.395, 24.313], [5.008, 3.143, 25.415], [6.48, 10.143, 24.024], [9.419, 9.743, 17.374], [1.597, 6.643, 20.104], [9.008, 6.642, 23.828], [3.308, 5.452, 20.403], [8.959, 1.395, 25.786], [10.256, 6.642, 25.414], [10.257, 10.142, 25.415], [7.593, 1.393, 24.31], [1.068, 3.231, 21.672], [4.873, 1.816, 20.934], [6.117, 3.049, 21.795], [0.792, 5.782, 17.342], [9.008, 10.141, 23.828], [3.71, 8.396, 25.789], [5.218, 5.148, 16.702], [1.969, 1.534, 22.181], [3.71, 4.899, 25.79], [2.344, 4.896, 24.314], [0.556, 6.605, 21.893], [0.746, 8.977, 18.373], [0.9, 4.893, 25.836], [3.71, 1.396, 25.788], [8.959, 4.894, 25.787], [1.231, 6.645, 24.025], [2.116, 3.762, 19.994], [9.01, 3.143, 23.827], [6.153, 8.392, 25.834], [6.874, 10.4, 20.131], [6.481, 3.142, 24.025], [10.372, 2.177, 20.403], [5.007, 10.142, 25.415], [8.455, 1.364, 20.357], [4.341, 7.153, 21.117], [6.152, 1.392, 25.837], [6.437, 6.799, 17.071], [1.23, 3.143, 24.027], [1.231, 10.145, 24.026], [7.594, 4.893, 24.31], [6.703, 4.0, 17.178], [2.343, 1.394, 24.314], [7.197, 1.99, 16.927], [6.932, 8.223, 22.174], [7.593, 8.393, 24.311], [4.987, 0.43, 19.545], [7.461, 3.266, 20.235], [7.525, 1.601, 22.175], [3.759, 10.144, 23.83], [5.007, 6.642, 25.414], [6.48, 6.642, 24.023], [3.759, 6.646, 23.83], [2.572, 2.282, 14.76], [1.594, 8.281, 22.226], [0.901, 8.393, 25.838], [9.422, 10.042, 20.648], [8.095, 8.549, 18.474], [1.888, 7.107, 18.135], [4.937, 4.728, 21.332], [9.401, 7.142, 20.86], [0.901, 1.392, 25.838], [4.317, 7.061, 14.822], [6.152, 4.892, 25.836], [3.459, 0.045, 16.074], [2.373, 1.711, 17.59], [1.949, 8.573, 14.232], [1.246, 10.18, 21.133], [3.975, 6.09, 12.391], [3.7, 8.846, 14.948], [10.284, 7.273, 13.382], [9.221, 8.217, 16.094], [3.616, 5.995, 18.447], [5.209, 9.056, 18.48], [7.247, 4.968, 22.218], [6.85, 2.908, 13.602], [6.933, 6.586, 20.214], [9.23, 4.748, 18.595], [2.114, 10.271, 17.502], [0.478, 0.279, 16.556], [5.598, 6.303, 13.453], [2.938, 10.294, 19.293], [8.442, 2.433, 15.423], [5.58, 2.017, 15.475], [2.077, 5.063, 22.181], [3.748, 2.105, 16.079], [0.779, 3.512, 18.193], [8.924, 5.882, 16.424], [5.449, 1.433, 17.985], [10.083, 4.713, 21.523], [8.661, 1.262, 18.276], [6.436, 8.676, 17.246], [5.91, 6.565, 21.835], [4.155, 9.841, 13.428], [5.613, 1.394, 12.636], [5.544, 4.823, 14.74], [7.624, 10.268, 16.473], [7.259, 6.783, 14.328], [3.704, 3.86, 16.816], [7.942, 8.955, 14.156], [2.77, 8.418, 16.832], [0.097, 1.776, 14.13]]}, "structure_after_r2SCAN": {"cell_angstrom": [10.5, 10.5, 31.0], "elements": "O Si O Si O O O O O O Si O Si O O O O Si O Si O O O Si O O Si O O O O Si Si Si O O Si O Si O O O O O O O Si Si Si O Si O Si Si O Si O O O O Si O Si Si O O O O O O Si O O Hf O O Hf Hf Hf Hf O Hf O O Hf O Hf Hf Hf Hf O Hf O O O Hf O O Hf Hf O O O O O O O O O O O Hf Hf O O O O O Hf O Hf Hf O Hf Hf O O O Hf O O O O O O O Hf O O O O O O O O La O Nb O O O O O La O O Nb O Nb O O O O Nb La La O O O Nb Nb O O O O O O La O La", "tags": "011100111010010010100100011001100000111000110001110100000111101111111011211212222112122221111221122112222122121211212221211211122221121111121211111111111111111111111111111111111111", "positions_angstrom": [[3.092, 1.121, 7.528], [0.594, 9.484, 10.363], [5.402, 5.875, 9.647], [6.468, 9.04, 10.969], [2.183, 6.984, 5.737], [3.866, 6.94, 7.777], [1.836, 2.184, 9.58], [10.109, 0.189, 10.782], [3.196, 1.091, 11.536], [9.058, 6.115, 8.446], [4.584, 0.476, 12.045], [5.565, 9.463, 7.37], [1.804, 0.98, 8.494], [0.068, 5.894, 10.431], [3.583, 2.873, 5.714], [0.832, 9.074, 6.375], [9.238, 3.569, 10.387], [8.568, 6.41, 6.936], [1.734, 10.074, 9.37], [7.041, 9.083, 7.931], [3.903, 4.361, 8.011], [10.632, 4.924, 14.9], [1.005, 6.893, 8.049], [4.42, 4.039, 6.497], [9.868, 6.897, 6.046], [6.122, 7.825, 11.956], [8.665, 0.628, 11.321], [9.535, 0.22, 5.367], [8.294, 2.97, 7.997], [0.985, 2.41, 12.122], [5.214, 10.042, 10.866], [8.001, 0.454, 5.9], [0.483, 0.132, 6.102], [3.167, 1.306, 5.923], [6.786, 10.088, 5.162], [8.024, 4.979, 6.313], [2.888, 5.302, 11.624], [7.942, 5.846, 10.66], [9.317, 5.056, 11.009], [7.524, 7.674, 7.178], [7.779, 2.079, 5.721], [0.487, 0.898, 7.549], [7.004, 8.737, 9.486], [9.489, 4.94, 12.62], [7.997, 10.326, 7.429], [5.934, 3.531, 6.703], [3.774, 6.914, 6.133], [8.027, 2.862, 9.572], [2.26, 2.372, 11.164], [10.141, 8.373, 9.631], [7.532, 3.424, 6.645], [6.195, 4.971, 12.164], [3.947, 5.738, 8.884], [5.308, 9.598, 5.773], [4.627, 8.132, 5.421], [0.841, 7.464, 6.524], [4.285, 0.281, 5.355], [7.902, 1.347, 10.086], [7.77, 9.782, 11.694], [1.197, 8.795, 11.712], [0.737, 8.697, 13.281], [4.343, 5.45, 5.669], [10.336, 6.843, 9.152], [6.483, 5.138, 10.57], [6.662, 3.633, 9.98], [1.574, 5.417, 12.572], [3.169, 3.717, 11.373], [2.845, 5.874, 10.069], [10.243, 9.916, 13.638], [1.712, 0.873, 5.29], [0.255, 5.625, 13.454], [8.678, 1.489, 12.679], [4.097, 3.484, 23.649], [8.25, 8.92, 20.341], [5.687, 9.35, 15.599], [9.297, 8.73, 25.604], [8.81, 5.44, 20.174], [10.594, 3.479, 25.232], [2.683, 8.732, 24.131], [5.346, 3.48, 25.233], [6.818, 10.48, 23.842], [9.55, 10.13, 17.324], [1.856, 6.967, 19.968], [9.346, 6.979, 23.646], [3.571, 5.772, 20.269], [9.297, 1.732, 25.604], [10.594, 6.979, 25.232], [10.595, 10.479, 25.233], [7.931, 1.73, 24.128], [1.373, 3.536, 21.461], [5.19, 2.188, 20.768], [6.439, 3.404, 21.634], [1.057, 6.456, 17.05], [9.346, 10.479, 23.646], [4.048, 8.733, 25.607], [5.351, 5.436, 16.636], [2.342, 1.889, 22.005], [4.048, 5.236, 25.608], [2.682, 5.233, 24.132], [0.822, 6.934, 21.764], [0.945, 9.386, 18.259], [1.238, 5.23, 25.654], [4.048, 1.733, 25.606], [9.298, 5.231, 25.604], [1.569, 6.982, 23.843], [2.389, 4.093, 19.781], [9.348, 3.48, 23.645], [6.491, 8.729, 25.652], [7.108, 10.685, 20.016], [6.819, 3.479, 23.843], [10.606, 2.343, 20.472], [5.345, 10.479, 25.233], [8.705, 1.667, 20.212], [4.64, 7.472, 20.913], [6.49, 1.73, 25.654], [6.59, 7.075, 16.967], [1.569, 3.48, 23.844], [1.569, 10.482, 23.844], [7.932, 5.23, 24.128], [6.742, 4.23, 17.204], [2.681, 1.731, 24.132], [7.294, 2.267, 16.841], [7.208, 8.538, 22.016], [7.931, 8.73, 24.129], [5.198, 0.709, 19.49], [7.784, 3.609, 20.071], [7.795, 1.919, 22.013], [4.097, 10.481, 23.648], [5.345, 6.979, 25.232], [6.818, 6.979, 23.841], [4.098, 6.983, 23.648], [2.699, 2.666, 14.453], [1.872, 8.614, 22.05], [1.24, 8.73, 25.656], [9.667, 10.322, 20.36], [8.285, 8.798, 18.329], [2.13, 7.601, 18.074], [5.219, 5.057, 21.177], [9.682, 7.464, 20.711], [1.24, 1.729, 25.656], [4.449, 7.27, 14.804], [6.49, 5.229, 25.654], [3.461, 0.435, 15.786], [2.5, 2.12, 17.329], [2.046, 8.739, 14.236], [1.43, 10.563, 21.03], [3.986, 6.135, 12.445], [3.82, 9.062, 14.882], [10.463, 7.252, 13.556], [9.34, 8.603, 16.001], [3.772, 6.265, 18.26], [5.377, 9.247, 18.533], [7.555, 5.311, 22.04], [6.947, 3.061, 13.47], [7.223, 6.888, 20.044], [9.585, 5.194, 18.371], [2.266, 10.685, 17.347], [0.589, 0.61, 16.401], [5.673, 6.484, 13.402], [3.105, 10.741, 19.112], [8.486, 2.617, 15.274], [5.686, 2.296, 15.349], [2.384, 5.398, 22.006], [3.828, 2.442, 15.786], [1.406, 4.231, 17.709], [9.14, 6.327, 16.297], [5.615, 1.604, 17.878], [10.395, 5.037, 21.33], [8.811, 1.556, 18.132], [6.56, 8.942, 17.236], [6.202, 6.878, 21.665], [4.29, 9.919, 13.293], [5.664, 1.516, 12.549], [5.808, 5.05, 14.717], [7.712, 10.545, 16.414], [7.309, 7.168, 14.196], [3.72, 4.224, 16.548], [7.962, 9.358, 14.174], [3.063, 8.859, 16.809], [0.143, 1.948, 14.083]]}, "run_times": ["melt and quench of 2 cells with the learned potential PET-MAD, 64 runs (180 atoms): 2,250 to 5,180 s each on 4 vCPUs (AMD EPYC, Intel Xeon).", "r²SCAN relaxation, 128 runs (180 atoms): 137 to 967 s each on 16 vCPUs (AMD EPYC, Intel Xeon).", "HSE06 single point, 4 runs (180 atoms): 591 to 1,078 s each on 16 vCPUs (AMD EPYC, Intel Xeon)."]}